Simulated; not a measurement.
{"series": "Loss of py from Zn(py)Z2 as a neutral molecule, in the gas", "what_changes": "the ligand Z, which stays", "about": "These values are gathered from the members' own records, and the series may have further members that aren't given here. A pair of members is compared in the methods that have both. The methods disagree on it if two put it in opposite orders, each by more than any stated margin, and it's otherwise too close to tell if one is within that margin. Signs are counted likewise. A percentage is null where the mean size is within the margin. Agreement between methods doesn't show that they're right.", "quantities": [{"quantity": "the reaction's enthalpy at 298 K, in kJ/mol", "methods_and_checks": ["Single points, in Gaussian bases, on PBE0-D3(BJ) structures, with shared vibrational and spin–orbit terms. CCSD(T) is in a triple-zeta basis, with MP2's correction to quadruple zeta. A member may never have been made. The check that follows covers only the members that are marked as within it. On 25 measured binding enthalpies of neutral ligands (mostly CO on transition metals, and amines and ethers on group 13), ωB97M-V is off by a mean of 13 kJ/mol (12%), and misses the marks that were set beforehand."], "members": [{"member": "ZnMe2(py) (Z = Me)", "ωB97M-V": 38.6, "PBE0-D3(BJ)": 37.4, "r²SCAN-D4": 39.7, "ωB97M(2)": 40.8, "CCSD(T)": 44.4}, {"member": "ZnEt2(py) (Z = Et)", "ωB97M-V": 41.8, "PBE0-D3(BJ)": 40.0, "r²SCAN-D4": 42.0, "ωB97M(2)": 43.6, "CCSD(T)": 46.5}, {"member": "ZnCl2(py) (Z = Cl)", "ωB97M-V": 105.4, "PBE0-D3(BJ)": 106.4, "r²SCAN-D4": 108.6, "ωB97M(2)": 109.8, "CCSD(T)": 113.5}, {"member": "Zn(acac)2(py) (Z = acac, acetylacetonato)", "ωB97M-V": 45.3, "PBE0-D3(BJ)": 41.5, "r²SCAN-D4": 45.4, "ωB97M(2)": 46.4}], "agreement": {"margin": 4.0, "all methods": {"on_each_member's_sign": {"agree": 4, "disagree": 0}, "on_each_pair's_order": {"agree": 4, "disagree": 0, "too_close_to_tell": 2}}, "PBE0-D3(BJ) against ωB97M-V": {"on_each_member's_sign": {"agree": 4, "disagree": 0}, "on_each_pair's_order": {"agree": 4, "disagree": 0, "too_close_to_tell": 2}, "mean_difference": -1.45, "mean_absolute_difference_as_percent_of_the_mean_size": 3.4, "mean_absolute_difference_in_changes_between_members_as_percent_of_their_mean_size": 7.4}, "r²SCAN-D4 against ωB97M-V": {"on_each_member's_sign": {"agree": 4, "disagree": 0}, "on_each_pair's_order": {"agree": 4, "disagree": 0, "too_close_to_tell": 2}, "mean_difference": 1.15, "mean_absolute_difference_as_percent_of_the_mean_size": 2.0, "mean_absolute_difference_in_changes_between_members_as_percent_of_their_mean_size": 5.0}, "ωB97M(2) against ωB97M-V": {"on_each_member's_sign": {"agree": 4, "disagree": 0}, "on_each_pair's_order": {"agree": 4, "disagree": 0, "too_close_to_tell": 2}, "mean_difference": 2.37, "mean_absolute_difference_as_percent_of_the_mean_size": 4.1, "mean_absolute_difference_in_changes_between_members_as_percent_of_their_mean_size": 5.1}, "CCSD(T) against ωB97M-V": {"on_each_member's_sign": {"agree": 3, "disagree": 0}, "on_each_pair's_order": {"agree": 2, "disagree": 0, "too_close_to_tell": 1}, "mean_difference": 6.2, "mean_absolute_difference_as_percent_of_the_mean_size": 10.0, "mean_absolute_difference_in_changes_between_members_as_percent_of_their_mean_size": 5.1}}}, {"quantity": "the length of the bond that breaks, in Å", "methods_and_checks": ["Relaxed in PBE0-D3(BJ), in the DFT code. On 33 measured gas-phase bond lengths, PBE0-D3(BJ) is off by a mean of 0.009 Å (0.5%), and passes the marks that were set beforehand."], "members": [{"member": "ZnMe2(py) (Z = Me)", "PBE0-D3(BJ)": 2.312}, {"member": "ZnEt2(py) (Z = Et)", "PBE0-D3(BJ)": 2.331}, {"member": "ZnCl2(py) (Z = Cl)", "PBE0-D3(BJ)": 2.062}, {"member": "Zn(acac)2(py) (Z = acac, acetylacetonato)", "PBE0-D3(BJ)": 2.11}]}]}